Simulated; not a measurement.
{"film": "amorphous In–Ga–Zn oxide (In:Ga:Zn = 1:3:6)", "defect": "one added H", "method": "Plane-wave PAW DFT in VASP 6.6.1, with the potentials In_d, Ga_d_GW, Zn, O and H, at 450 eV, in a periodic amorphous cell of about 72 metal atoms, made self-consistent at the one k-point (¼, ¼, ¼). Each run begins with a rough one in PBEsol, which in a charged cell gives a BRMIX warning, as it starts from neutral atoms. Every run is a single point at a structure that r²SCAN relaxed in our DFT code, in a cell that a learned potential had quenched. A defect's structure is a minimum from a search about one site. It needn't be the lowest there, nor its charge the stable one. The cell has one defect for about 100 O, and a uniform background cancels any charge. Its O are matched to the perfect film's by the least movement, which also names any vacant site, and a distance from the defect is from the nearest of that site and its H. The O K edge is the absorption of X-rays by one O's 1s electron, in the dipole approximation, as the mean of three polarisations. The cell is made self-consistent, without spin, with a whole 1s electron or half of one taken from that O and from the cell, in the meta-GGA r²SCAN or LAK. With that density held, the empty levels are found at four special k-points. A line's energy is its level, plus the cost in total energy of the whole hole in the same functional, plus one constant for each method, which puts crystalline ZnO's highest peak at 537.6 eV, the median of seven published spectra, which span 1.1 eV. Lines are Gaussians, 1 eV wide at half height, and there are no vibrations or excitations of a second electron. Everything is for 528 to 548 eV. The edge is where the cross-section first reaches 0.25 Mb, the mean energy is weighted by it, and a peak is a maximum that stands out by 3% of the highest. An initial-state shift is the depth of r²SCAN's 1s level with no hole, less the mean in the perfect cell. For that, the levels of the half of the atoms that lie furthest from the defect are aligned with the perfect cell's. The O is the hydroxyl's, or at a vacancy the one within 4 Å whose level the vacancy changes most, up or down. It's compared with the O at the same site of the perfect film. A film's spectrum would be the mean over all its O. The initial-state shifts aren't corrected for the charged defect's periodic images or background. In, Ga and Zn count as bonded to O within 2.65, 2.35 and 2.5 Å, and to H within 2.45, 2.2 and 2.25, and H to O within 1.3.", "film's_making": "The film is modelled by 8 cubic, periodic and stoichiometric cells of 154 atoms, with no surface and no hydrogen of their own. A learned potential cooled each from a melt, at 10 K/ps from 1,900 to 700 K, at no pressure. r²SCAN relaxed the cells to zero pressure, though a cube keeps a shear stress of about 1 GPa, and aged them: it put a vacancy (neutral, and +2) or a proton at each O, or a hydride beside each metal atom, relaxed, undid that and relaxed again, and kept any form that was over 0.04 eV lower with no O–O or metal–metal bond. A wider search can still find lower ones. A sputtered or ALD film isn't made so, and its structure may differ.", "known_errors": "At three sites in r²SCAN with a whole hole, a 3×3×3 mesh in place of the four k-points changed the cross-section by 1% on average, and moved the edge and peaks by at most 0.1 eV, though a faint peak can come or go. No larger cell was tried, and no second code has repeated a spectrum.", "lab_check": "Six measured peaks of crystalline β-Ga₂O₃, In₂O₃ and Mg(OH)₂ were compared with our nearest ones. On the scale that we had fixed beforehand, from the highest peaks of ZnO and MgO, r²SCAN's with a whole hole were 1.0 eV off on average, or 30% of the peaks' spacing, which misses our bar of 15%. That matched different peaks of MgO, so after seeing the spectra we set the scale here on ZnO alone. On it the miss is 0.5 eV (15%) with a whole hole in either functional, which is no fresh test. Half a hole does as well on the oxides, but gives no separate first peak in the hydroxide. The heights weren't checked, and we found no measured spectrum of a film like these or of a defect.", "series": "O K edges: added H atoms in amorphous In–Ga–Zn oxide (In:Ga:Zn = 1:3:6)", "cell": {"name": "cell 7, site 151", "atoms_with_no_defect": "In7 Ga21 Zn42 O84", "side_Å": 12.59, "film's_density_g/cm³": 5.44}, "charge": "+1", "hydrogen_is": "a hydroxyl", "atoms_within_4_Å_of_the_defect_or_described_below,_by_their_numbers_in_this_cell,_xyz_in_Å": "H 154: 0.00 0.00 0.00; O 112: -0.77 -0.37 0.52; O 143: 1.31 0.41 -0.90; Zn 32: -1.38 -1.64 -0.91; Zn 48: 0.12 -0.48 2.32; O 80: -0.88 2.25 0.10; Ga 11: -2.25 0.97 0.18; Zn 58: 0.45 2.25 -1.32; Ga 19: 2.68 0.06 0.35; O 146: 1.91 0.29 1.98; Ga 12: 1.41 -0.61 -2.43; O 84: -2.62 -0.16 -1.25; O 151: -0.02 -1.78 -2.34; Zn 63: 0.02 2.46 1.83; O 123: 0.11 -2.44 2.10; O 91: -0.52 1.23 3.23; O 77: -3.16 0.36 1.85; O 111: 3.36 -1.69 0.34; O 152: -1.87 -3.34 -0.13; Zn 55: 0.74 -3.86 0.64", "O": "atom 112", "is": "a hydroxyl's O", "neighbours_(and_how_many_O_each_metal_has)": "Zn at 2.01 Å (4 O), Zn at 2.01 Å (4 O), Ga at 2.03 Å (5 O); H at 0.997 Å", "from_the_defect_Å": 1.0, "in_the_perfect_film": "Zn at 1.92 Å (4 O), Ga at 1.94 Å (5 O), Zn at 1.96 Å (4 O), Zn at 2.09 Å (4 O)", "moved_from_there_Å": 0.7, "initial-state_shift_in_r²SCAN_eV": 0.4, "of_which_the_change_from_the_perfect_film_eV": 0.91, "absorption_in_the_perfect_film": {"cross-section_in_Mb_at_every_0.5_eV_from_528_eV": {"r²SCAN, whole hole": "0.00 0.00 0.00 0.00 0.00 0.01 0.04 0.11 0.22 0.35 0.56 0.79 0.86 0.85 0.91 0.85 0.65 0.59 0.67 0.68 0.66 0.66 0.70 0.84 0.87 0.76 0.62 0.53 0.45 0.44 0.49 0.54 0.54 0.54 0.51 0.43 0.37 0.35 0.37 0.39 0.39", "r²SCAN, half a hole": "0.00 0.00 0.00 0.00 0.01 0.04 0.09 0.16 0.24 0.36 0.55 0.70 0.77 0.85 0.96 0.86 0.73 0.74 0.78 0.80 0.78 0.71 0.74 0.83 0.92 0.95 0.89 0.73 0.59 0.57 0.63 0.65 0.65 0.66 0.60 0.51 0.46 0.45 0.45 0.45 0.45", "LAK, whole hole": "0.00 0.00 0.00 0.00 0.00 0.01 0.05 0.13 0.25 0.39 0.59 0.75 0.79 0.82 0.90 0.81 0.62 0.60 0.65 0.64 0.63 0.61 0.66 0.80 0.82 0.72 0.60 0.52 0.45 0.43 0.48 0.52 0.53 0.51 0.48 0.41 0.36 0.35 0.37 0.39 0.39"}, "peaks_in_eV_(and_Mb)": {"r²SCAN, whole hole": "535.1 (0.91), 537.3 (0.68), 539.8 (0.88), 543.8 (0.54)", "r²SCAN, half a hole": "535.0 (0.96), 537.6 (0.80), 540.4 (0.95), 544.4 (0.67)", "LAK, whole hole": "535.1 (0.91), 537.1 (0.65), 539.8 (0.84), 543.7 (0.53)"}, "edge_eV": {"r²SCAN, whole hole": 532.14, "r²SCAN, half a hole": 532.07, "LAK, whole hole": 532.01}, "mean_energy_eV": {"r²SCAN, whole hole": 539.15, "r²SCAN, half a hole": 539.44, "LAK, whole hole": 539.11}}, "absorption_with_the_defect": {"cross-section_in_Mb_at_every_0.5_eV_from_528_eV": {"r²SCAN, whole hole": "0.00 0.00 0.00 0.00 0.00 0.00 0.00 0.00 0.01 0.02 0.08 0.16 0.27 0.42 0.56 0.61 0.68 0.82 0.91 0.85 0.95 1.23 1.59 1.77 1.45 1.04 0.84 0.72 0.65 0.64 0.60 0.49 0.41 0.38 0.37 0.34 0.31 0.30 0.30 0.30 0.32", "r²SCAN, half a hole": "0.00 0.00 0.00 0.00 0.00 0.00 0.00 0.01 0.02 0.06 0.11 0.17 0.26 0.36 0.42 0.44 0.53 0.69 0.70 0.63 0.66 0.77 0.95 1.20 1.51 1.79 1.74 1.33 1.08 1.06 0.98 0.76 0.62 0.58 0.53 0.46 0.40 0.38 0.37 0.38 0.39", "LAK, whole hole": "0.00 0.00 0.00 0.00 0.00 0.00 0.00 0.00 0.01 0.03 0.08 0.16 0.27 0.40 0.51 0.57 0.66 0.82 0.92 0.86 0.95 1.21 1.57 1.74 1.39 0.98 0.80 0.69 0.63 0.64 0.62 0.51 0.42 0.38 0.36 0.33 0.31 0.30 0.30 0.30 0.32"}, "peaks_in_eV_(and_Mb)": {"r²SCAN, whole hole": "536.9 (0.91), 539.4 (1.77)", "r²SCAN, half a hole": "536.7 (0.72), 540.7 (1.83)", "LAK, whole hole": "536.9 (0.92), 539.4 (1.75)"}, "edge_eV": {"r²SCAN, whole hole": 533.9, "r²SCAN, half a hole": 533.95, "LAK, whole hole": 533.92}, "mean_energy_eV": {"r²SCAN, whole hole": 539.87, "r²SCAN, half a hole": 540.67, "LAK, whole hole": 539.89}}, "change_from_the_perfect_film_eV": {"edge": {"r²SCAN, whole hole": 1.76, "r²SCAN, half a hole": 1.88, "LAK, whole hole": 1.91}, "mean energy": {"r²SCAN, whole hole": 0.72, "r²SCAN, half a hole": 1.22, "LAK, whole hole": 0.78}}, "run_times": ["r²SCAN ground state, with core levels and field gradients, in VASP, 2 runs (154 to 155 atoms): 504 to 748 s each on 16 vCPUs (AMD EPYC).", "r²SCAN single point with a core hole, and its absorption at that density, in VASP, 2 runs (154 to 155 atoms): 1,962 to 2,032 s each on 16 vCPUs (AMD EPYC).", "r²SCAN single point with half a core hole, and its absorption at that density, in VASP, 2 runs (154 to 155 atoms): 1,172 to 2,312 s each on 16 vCPUs (AMD EPYC).", "LAK single point with a core hole, and its absorption at that density, in VASP, 2 runs (154 to 155 atoms): 1,922 to 2,268 s each on 16 vCPUs (AMD EPYC, Intel Xeon).", "LAK ground state, with core levels and field gradients, in VASP, 2 runs (154 to 155 atoms): 756 s each on 16 vCPUs (AMD EPYC)."]}